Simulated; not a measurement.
{"formula": "Mg8B5N10I", "space_group": "Imma", "property": "point defect", "of": {"defect": "Mg vacancy", "site": ["Mg", "8i", 0.2039, 0.25, 0.0252]}, "method": {"name": "HSE06 supercell at one k-point, with the atoms held where r²SCAN left them after a search in PBEsol, and corrected for its size", "program": "VASP 6.6.1, with our DFT code for the band gap and the permittivities, and pydefect 0.10.1 for the correction", "known_error": "This sort of defect wasn't checked systematically, but donors' levels deeper than 0.1 eV were 0.3 eV from measured ones on average, and anion vacancies' 0.5 eV; it binds localised holes less deeply than our study in r²SCAN, by up to 2 eV in the widest gaps."}, "notes": ["At a charge of 0 or above, the vacancy's holes can bond the anions around it in many ways. So further starting structures brought those anions together, or moved one towards the empty site. The most promising new structures, if any, were also relaxed in r²SCAN, and count where it finds them clearly lower. A still lower one isn't ruled out.", "The remaining notes are on the crystal's structure and ground state.", "The gap in r²SCAN is typically 20 to 30% too narrow, by our tests."], "caution": "Some of these results are doubtful; see the notes after them.", "values": {"host_band_gap_eV": 3.93, "stable_charges": null, "transition_levels": [{"charges": "+2/+1", "above_valence_band_eV": null, "below_conduction_band_eV": null}, {"charges": "+1/0", "above_valence_band_eV": null, "below_conduction_band_eV": null}, {"charges": "0/-1", "above_valence_band_eV": null, "below_conduction_band_eV": null}, {"charges": "-1/-2", "above_valence_band_eV": 1.63, "below_conduction_band_eV": 2.3}]}, "structure": {"cell": {"a": 9.347, "b": 13.526, "c": 11.18}, "sites": [["Mg", "8f", 0.2487, 0, 0], ["Mg", "8g", 0.25, 0.0657, 0.25], ["Mg", "8g", 0.25, 0.6452, 0.25], ["Mg", "8i", 0.2039, 0.25, 0.0252], ["B", "4e", 0, 0.25, 0.8463], ["B", "8h", 0, 0.0443, 0.6481], ["B", "8h", 0, 0.1138, 0.0994], ["N", "8i", 0.1425, 0.25, 0.8492], ["N", "16j", 0.1424, 0.0432, 0.65], ["N", "16j", 0.1431, 0.1152, 0.0972], ["I", "4e", 0, 0.25, 0.4031]], "relaxed_in": "r²SCAN", "starting_structure": "a measured one from the Crystallography Open Database"}, "ground_state": {"method": "r²SCAN", "program": "our DFT code", "energy_above_hull_meV_per_atom": 13, "magnetic_order": "none"}, "notes_on_the_results": {"notes": ["Charges from +2 to −2 were calculated, in a supercell of 96 atoms whose images lie 9.9 Å apart. There, at one mean-value k-point, away from Γ, VASP relaxed 25 defect structures with PBEsol, and then, with r²SCAN, the best at each charge that the defect held. A relaxation stops, often at its first step in the second functional, once it is predicted to gain under 4 meV more in the first or 8 meV in the second, and that gain is counted. One that runs out of steps may have up to 50 meV left. The size correction (after Kumagai and Oba) uses a static permittivity of 5.2 to 7.2 by axis. Of three sites it is on the one that is lowest at a charge of −2, by 0.56 and 0.96 eV in PBEsol. Its other charges were started only there, and on another site its levels may differ. Of the four sites that Mg has, only three were calculated.", "VASP then ran HSE06 on five of the defect's structures and on the perfect cell, with the atoms held. Those are the states that were stable in r²SCAN or might become so. The valence-band top is the perfect cell's highest level, moved by r²SCAN's step from its k-point to the true top, and the gap of 3.9 eV is HSE06's by our DFT code. These values leave out spin–orbit coupling, which hardly changes the ground state's gap.", "A hybrid can put a charge's structures and spins in another order than r²SCAN does, and tends to favour bonds between anions. So any other one that r²SCAN had relaxed was to be repeated too, if by r²SCAN's differences of energy it would come within 0.2 eV of being stable in HSE06, within 0.5 eV at a charge that HSE06 hadn't yet run, or within 0.8 eV where it has more such bonds than r²SCAN's choice. That added three runs, at a charge of 0. By those, the charge of 0 comes out stable too.", "The level (−1/−2) lies 1.63 eV above the valence-band top and 2.30 eV below the conduction-band bottom.", "At a charge of −2, its 3 nearest N (at first 2.06 Å away) move about 0.35 Å outwards. At a charge of −1, with one unpaired electron and 53% of the atoms' spin on one N, its 3 nearest N (at first 2.06 Å away) move about 0.3 Å outwards. At a charge of 0, one I atom nearby moves 3.0 Å, into the empty site, and then has 2 N at 2.35 Å and 2 B at 2.76 Å. At a charge of +1, with one unpaired electron and 85% of the atoms' spin on one N and one I, one I atom nearby moves 3.1 Å, into the empty site, and then has 3 N at 2.29 to 2.75 Å and 2 B at 2.73 Å. At a charge of +2, one I atom nearby moves 3.2 Å, into the empty site, and then has 3 N at 2.07 to 2.25 Å.", "With self-interaction taken out, the study in r²SCAN traps a hole 2.31 eV from the valence-band top, at a charge of −1. Methods can differ by half an eV or more on such a carrier, even on one structure.", "At a charge of 0, +1 and +2 it has in effect become I on Mg's site beside a vacancy of I. No barrier to that change was calculated, so a plain vacancy may persist, with other levels. Only the nearest neighbours are listed, so longer bonds may be left out.", "In the study in r²SCAN, the last hole at a charge of +2 is bound hardly more deeply, if at all, than one that traps itself in the perfect crystal, which gains 0.33 eV with its self-interaction avoided. So it may belong or pass to the host, and that charge may not be stable. HSE06 often makes so wide a gap too narrow, by a few tenths of an eV or, in the widest, by over 2 eV, so levels may lie further from one edge or both than is given, and one just inside the true gap may be missed.", "Separate calculations, on this crystal or similar ones, suggest that, at a charge of +2 or +1, the vacancy may have a lower structure than this search found. So the values that this is estimated to change most aren't given, and others may be off by some tenths of an eV. The other values and notes are for the structures that were found, which may persist behind a barrier that wasn't calculated."]}, "run_times": {"this_property": ["Our DFT code, HSE06 single point (48 atoms, 2×2×2 k-mesh): 2.1 min on 16 vCPUs (Intel Xeon).", "Our DFT code, r²SCAN single point with band energies (48 atoms, 3×3×3 k-mesh, bands at 4 k-points): 8 s on 16 vCPUs (AMD EPYC).", "Our DFT code, r²SCAN DFPT Γ-point phonons, permittivity and Born charges with their ground state (48 atoms, 16 k-points, further k-points of its own for the field's response): 1.8 min on 16 vCPUs (AMD EPYC).", "pydefect, finite-size charge corrections, 34 runs: 2 to 10 s each on 4 vCPUs, summing to 2.1 min.", "Its runs, timed or not, include those on the perfect crystal, and the semilocal search for the defect's structures."]}}